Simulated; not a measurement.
{"formula": "Ca3LaIn2", "space_group": "Pmc2_1", "property": "orbital make-up of the electronic states", "method": {"name": "r²SCAN, with Löwdin's projections of the states", "program": "our DFT code", "known_error": "In our tests on 61 crystals, our DFT code and VASP agreed within 0.05 eV on a centre and 1 point on a share nine times in ten, but another choice of orbitals often changes a share by 10 to 60% of itself, and typically moves a centre by 0.1 eV, or by 0.3 for an early metal's d and 0.7 for a metal's p."}, "notes": ["Our DFT code projects the states on free atoms' orbitals, made orthogonal by Löwdin's method, and our own script averages over energy, so counts and shares are approximate.", "A shell's centre is the mean energy of the middle 80% of its filled states, over all its element's atoms, and its marks are the means around their 10% and 90% points. Its count includes its share of the bonds, so a formally empty shell has one too.", "Energies are from the Fermi level, and states are counted down to −12 eV, or −17 for La 5d, In 5s and In 5p. A shell may have gaps between its marks, so its centre is a mean and needn't be a level. Weight in a distant band can pull a mark far out, and the centre too.", "Densities of states are of both spins, and are converged to about 5%, except beside narrow peaks and in dips. Those at the Fermi level are averaged over about 0.1 eV, so beside a steep edge they take in its tail.", "The rest of the states lies in shells that aren't named, such as most elements' outer s, or in no orbital, as between the atoms. Most metals' empty p shells aren't projected on, so their neighbours' counts and shares take in part of that weight.", "The empty d shell of Ca is projected on for the shares, and not for the counts.", "The d shells of Ca and La are wide enough to take in part of the neighbours' states, so their weight in the filled states and at the Fermi level can be too high.", "The f shell of La is empty in the free atom, so its count is mixed in from other states, and its weight in the filled states and at the Fermi level depends much on the projection.", "These states are calculated without spin–orbit coupling, which would split In 5p."], "structure": {"cell": {"a": 5.327, "b": 9.932, "c": 7.421}, "sites": [["Ca", "2a", 0, 0.0579, 0], ["Ca", "2a", 0, 0.31, 0.3577], ["Ca", "2b", 0.5, 0.1766, 0.7007], ["La", "2b", 0.5, 0.4501, 0.058], ["In", "2a", 0, 0.3646, 0.7994], ["In", "2b", 0.5, 0.1434, 0.2564]], "relaxed_in": "r²SCAN", "starting_structure": "a calculated one from the Alexandria database"}, "values": {"filled_shells": {"La 5d": {"electrons_per_atom": 2.2, "centre_eV": -1.18, "lower_mark_eV": -4.2, "upper_mark_eV": -0.2}, "La 4f": {"electrons_per_atom": 0.1, "centre_eV": -0.66, "lower_mark_eV": -2.5, "upper_mark_eV": -0.1}, "In 5s": {"electrons_per_atom": 1.5, "centre_eV": -5.21, "lower_mark_eV": -5.8, "upper_mark_eV": -3.4}, "In 5p": {"electrons_per_atom": 3.2, "centre_eV": -1.05, "lower_mark_eV": -2.2, "upper_mark_eV": -0.2}}, "states_at_the_fermi_level_per_eV_per_atom": 0.82, "mean_states_per_eV_per_atom_in_ranges_from_the_fermi_level": {"−1.5 to 0 eV": 0.84, "−0.3 to 0 eV": 0.77, "0 to 0.3 eV": 0.58, "0 to 1.5 eV": 0.79}, "shares_at_the_fermi_level_percent": {"In 5p": 42, "Ca 3d": 29, "La 5d": 20, "La 4f": 2, "In 5s": 1, "the rest": 6}, "states_at_the_fermi_level_per_eV_per_atom_of_its_element": {"Ca 3d": 0.48, "La 5d": 0.99, "La 4f": 0.11, "In 5s": 0.019, "In 5p": 1.03}}, "ground_state": {"method": "r²SCAN", "program": "our DFT code", "energy_above_hull_meV_per_atom": 39, "magnetic_order": "none"}, "notes_on_the_results": {"notes": ["Within 1.5 eV of the Fermi level the density of states, per eV and atom and averaged over about 0.1 eV, is highest (1.40) at the upper end of that range. Within 1.5 eV of the Fermi level it is lowest (0.23) at +0.30 eV."]}, "run_times": {"this_property": ["Our DFT code, r²SCAN single point with density of states, 2 runs (12 atoms, 140 k-points, 819-point k-mesh for the density of states): 67 to 72 s each on 16 vCPUs (AMD EPYC).", "Of these, the runs added for the analysis of the shells (methods run: r²SCAN) used 19 vCPU-minutes.", "Of these, the runs added for the analysis of the Fermi level (methods run: r²SCAN) used 18 vCPU-minutes.", "A calculation may also rest on runs that weren't added for it."]}}